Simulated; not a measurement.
{"formula": "Ti4AlC2", "space_group": "Cmcm", "property": "magnetic moments under pressure", "method": {"name": "r²SCAN, from cells of slightly less and more volume with the shape and atoms relaxed, at 0 K", "program": "dft", "known_error": "In our tests of r²SCAN on three strongly magnetic metals, the net moment's fall with pressure was within 12% of the measured one in two of them, but three times too small in YFe₂, and in 29 crystals whose d ln m/d ln V was 1 or more, another meta-GGA found no magnetic order in half, and typically differed by a factor of two in the rest."}, "caution": "The crystal's structure or ground state is in some doubt; see the notes after the results.", "values": {"log_moment_slope_with_log_volume": 4.21, "hydrostatic_bulk_modulus_GPa": 168}, "structure": {"cell": {"a": 3.155, "b": 10.538, "c": 11.121}, "sites": [["Ti", "4a", 0, 0, 0], ["Ti", "4c", 0, 0.4117, 0.25], ["Ti", "8f", 0, 0.2581, 0.6024], ["Al", "4c", 0, 0.1104, 0.25], ["C", "8f", 0, 0.3651, 0.0591]], "relaxed_in": "r²SCAN", "starting_structure": "a calculated one from the Alexandria database"}, "ground_state": {"method": "r²SCAN", "program": "dft", "energy_above_hull_meV_per_atom": 75, "magnetic_order": "antiferromagnetic"}, "notes_on_the_results": {"notes": ["With 2% less and more volume (steps of 0.02 in ln V), and the shape and atoms relaxed, in the same magnetic order, the pressure changes by +3.51 and −3.23 GPa, which is a bulk modulus of 168 GPa. Each 1% of volume changes a by 0.29%, b by 0.34% and c by 0.36%.", "The integral of the spin density's size, which is 0.09 μB per atom, changes by −8.28% when squeezed and by +8.58% when stretched, so d ln m/d ln V is 4.21.", "The remaining notes are on the crystal's structure and ground state.", "Only some starts reach its moments, and DFT often gives such a metal moments that the real one lacks, so this one's may not be real."]}, "run_times": {"this_property": ["r²SCAN relaxation in a fixed cell, 7 runs (28 atoms, 240 k-points, spin-polarised): from 1.7 min (2 steps) to 4.7 min (3 steps) on 16 vCPUs, summing to 20 min."]}}